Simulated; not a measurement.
{"formula": "CsPuRuO6", "space_group": "P-1", "property": "relaxed structure and formation energy", "method": {"name": "r²SCAN", "program": "dft", "known_error": "On compounds of Pa to Cm in our tests, with or without rVV10, it missed over 50 measured formation enthalpies by 0.07 to 0.08 eV per atom and 147 volumes by 2.2% on average."}, "notes": ["A learned potential took the relaxation's first steps, and DFT finished it. No distortion of lower symmetry was looked for, except any that an order of spins or orbitals brings, so the crystal may be unstable against one.", "The values with spin–orbit coupling rest on a further run, with no atom moved and the spins started along c. All the others leave it out. With Pa to Cm we haven't tested the coupling's effect on the formation energy against measurement, and it can differ much between functionals and between programs.", "The hull is built from a list of measured and predicted phases of these elements, in the same method. Most of those were relaxed by a learned potential and then loosely by DFT, which in a few left the potential's cell as it was.", "In our tests the cohesive energies of 22 transition metals missed by 0.4 eV per atom on average, and a compound carries its elements' errors in proportion.", "In our tests the cohesive energies of Th to Cm missed by up to 1 eV per atom.", "The density takes Pu's mass number as 244.", "A label such as Pu1 counts that element's sites, in the structure's order.", "The crystal's structure is within 0.1 Å of space group C2/m.", "Our list of phases has no other structure of this formula, so none was compared.", "A partly filled 5f shell has several states in r²SCAN, and a calculation can end in one that is up to 0.1 eV per atom above the lowest, with another gap and another ranking of the magnetic orders. An order of the 5f electrons can distort a crystal far more here than it really does: in our tests it strained a cubic one by 3.5%.", "The moments on plutonium are the spins alone, without the orbital moment, which opposes the spin and is usually as large or larger. The real moments on plutonium, and their order, may be quite different, or they may vanish.", "Plutonium has no stable isotope, so this crystal is radioactive.", "Its two gaps alone don't show whether spin–orbit coupling has inverted the bands.", "The magnetic orders were compared without spin–orbit coupling, which is strong on Ru, and can change which is lowest.", "r²SCAN can choose the wrong magnetic order, or give one to a crystal that really has none."], "values": {"formation_energy_eV_per_atom": -1.981, "energy_above_hull_meV_per_atom": 36, "cohesive_energy_eV_per_atom": 5.01, "band_gap_eV": 0.14, "gap_is_direct": false, "least_direct_gap_eV": 0.49, "density_g_per_cm3": 6.45, "volume_Å3_per_atom": 16.43, "magnetic_order": "ferrimagnetic", "kind_of_order_is_decided_in_this_method": true, "net_moment_μB_per_formula_unit": 0.0, "formation_energy_with_spin_orbit_eV_per_atom": -2.037, "band_gap_with_spin_orbit_eV": 0.09, "dimensions_of_bonding": 3, "is_polar": false, "nearest_neighbours_Å": {"Ru–O": 1.87, "Pu–O": 1.95, "Cs–O": 3.25}, "neighbours": {"Cs": "12 O at 3.25 to 3.66 Å [6 more O at 3.99 to 4.06 Å]", "Pu1": "6 O (2 at 1.95, 2 at 2.09 and 2 at 2.11 Å) [PuO₆ octahedron]", "Pu2": "6 O (4 at 1.98 and 2 at 2.26 Å) [PuO₆ octahedron, uneven bonds]", "Ru1 and Ru2": "6 O at 1.87 to 1.98 Å [RuO₆ octahedron]", "O1": "2 Pu at 1.95 and 2.26 Å (134° apart) and 3 Cs (1 at 3.31, 1 at 3.60 and 1 at 3.66 Å)", "O2, O3, O5 and O6": "1 Pu at 1.98 to 2.11 Å, 1 Ru at 1.91 to 1.98 Å and 2 Cs at 3.25 to 3.59 Å", "O4": "2 Ru at 1.87 and 1.88 Å (149° apart) and 1 Cs at 3.28 Å"}, "shortest_distances_of_other_pairs_Å": {"Ru–Ru": 3.61, "Pu–Ru": 3.72, "Pu–Pu": 3.88}, "lowest_mixture_of_other_formulas": [{"formula": "CsRuO4", "space_group": "Pnma", "share_of_atoms": 0.667, "formation_energy_eV_per_atom": -1.235, "structure_is_by_analogy": true}, {"formula": "PuO2", "space_group": "Fm-3m", "share_of_atoms": 0.333, "formation_energy_eV_per_atom": -3.581, "structure_is_from": "the Materials Project"}], "energy_above_that_mixture_meV_per_atom": 36}, "structure": {"cell": {"a": 7.229, "b": 7.434, "c": 7.506, "alpha": 62.65, "beta": 61.34, "gamma": 60.96}, "sites": [["Cs", "2i", 0.391, 0.3523, 0.8651], ["Pu", "1a", 0, 0, 0], ["Pu", "1g", 0, 0.5, 0.5], ["Ru", "1b", 0, 0, 0.5], ["Ru", "1f", 0.5, 0, 0.5], ["O", "2i", 0.0736, 0.6932, 0.1521], ["O", "2i", 0.077, 0.6893, 0.5515], ["O", "2i", 0.0811, 0.0505, 0.2011], ["O", "2i", 0.2968, 0.9502, 0.4553], ["O", "2i", 0.3179, 0.3108, 0.4488], ["O", "2i", 0.3374, 0.9439, 0.7981]], "relaxed_in": "r²SCAN", "before_relaxation": {"source": "a calculated one from the Alexandria database", "space_group": "Imma", "cell": {"a": 7.245, "b": 7.833, "c": 10.629}, "sites": [["Cs", "4e", 0, 0.25, 0.6158], ["Pu", "4a", 0, 0, 0], ["Ru", "4c", 0.25, 0.25, 0.25], ["O", "4e", 0, 0.25, 0.2912], ["O", "4e", 0, 0.25, 0.9252], ["O", "16j", 0.2002, 0.0693, 0.1214]]}}, "notes_on_the_results": {"notes": ["The crystal's relaxation began in space group Imma with 18 atoms in the primitive cell, and didn't keep that symmetry.", "Through its 6 O, each Pu shares corners with 2 Pu (Pu–O–Pu 134°) and 4 Ru. Through its 6 O, each Ru shares corners with 4 Pu and 2 Ru (Ru–O–Ru 149°). That count leaves out Cs.", "The formation energy is relative to bcc Cs, distorted δ-Pu (not its usual form, antiferromagnetic in r²SCAN, unlike the real metal), hcp Ru and O₂ molecules.", "The band gap runs from the top of the valence bands at Γ in the spin of the negative moments to the bottom of the conduction bands at the zone-boundary point k = (0, 0.5, 0.5) in the other. The least direct gap within one spin lies at the zone-boundary point k = (0, 0.5, 0). r²SCAN puts the filled 5f levels of plutonium too high and the empty ones too low, so the real gap may be much wider than r²SCAN's, as it was by 1.5 to 2 eV in our tests of three dioxides. Here k is in the reciprocal axes of the conventional cell."]}, "run_times": {"relaxation_and_ground_state": ["The learned potential PET-OMat, first guess at the structure, which DFT may not use (18 atoms): 9 s on 4 vCPUs (AMD EPYC).", "r²SCAN single point, 2 runs (18 atoms): 34 s (5×5×5 k-mesh, light settings) and 86 s (45 k-points, spin-polarised) on 4 vCPUs (Intel Xeon).", "r²SCAN single point, 45 runs (spin-polarised): from 23 s (18 atoms, 5×5×5 k-mesh, light settings) to 7.3 min (36 atoms, 64 k-points, light settings) on 16 vCPUs (Intel Xeon), summing to 1.8 h.", "r²SCAN relaxation, 9 runs (spin-polarised): from 2.2 min (18 atoms, 4×4×4 k-mesh, 6 steps) to 10 min (36 atoms, 32 k-points, 11 steps) on 16 vCPUs (Intel Xeon), summing to 43 min.", "r²SCAN single point with band energies, 3 runs (18 atoms, spin-polarised): from 2.0 min (48 k-points, bands at 17 k-points) to 3.1 min (5×5×5 k-mesh, bands at 248 k-points) on 16 vCPUs (Intel Xeon), summing to 8.3 min.", "r²SCAN+SOC single point with band energies, 2 runs (18 atoms, 48 k-points): 3.7 min (bands at 17 k-points) and 32 min (with a search for the band edges over many further k-points) on 16 vCPUs.", "Together these used 52 vCPU-hours."]}}